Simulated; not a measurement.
{"film": "amorphous InGaZnO₄ of low density (5.24 g/cm³)", "defect": "an oxygen vacancy", "method": "Plane-wave PAW DFT in VASP 6.6.1, with the potentials In_d, Ga_d_GW, Zn, O and H, at 450 eV, in a periodic amorphous cell of about 72 metal atoms, made self-consistent at the one k-point (¼, ¼, ¼). Each run begins with a rough one in PBEsol, which in a charged cell gives a BRMIX warning, as it starts from neutral atoms. Every run is a single point at a structure that r²SCAN relaxed in our DFT code, in a cell that a learned potential had quenched. A defect's structure is a minimum from a search about one site. It needn't be the lowest there, nor its charge the stable one. The cell has one defect for about 100 O, and a uniform background cancels any charge. Its O are matched to the perfect film's by the least movement, which also names any vacant site, and a distance from the defect is from the nearest of that site and its H. r²SCAN and LAK are meta-GGAs, and HSE06 is a screened hybrid. A quadrupole coupling, as NMR sees it, is C_Q = eQV_zz/h, where V_zz is the largest principal value in size of the electric field gradient at the nucleus, with the atoms at rest and no spin. η is that tensor's asymmetry, from 0 to 1, and near 1 the sign of C_Q means little. Q is 2.85783 for ²H, −25.58 for ¹⁷O, 772 for ¹¹⁵In, 107 for ⁷¹Ga and 122 for ⁶⁷Zn, in mb (Pyykkö, Mol. Phys. 116, 1328, 2018), the last good to 8%. The cores are frozen, so their polarisation is left out. The atoms described are any H, any hydroxyl's O, the nearest metal to any H on metal and, where electrons are trapped, the nearby metal or pair of metals whose spheres gain most s electrons in r²SCAN. Beside an H, those must also match the metals that hold the electrons in our DFT code. If that leaves no O or no metal, the most changed one is added, which is that within 4 Å whose 1s level the defect moves most, up or down. In, Ga and Zn count as bonded to O within 2.65, 2.35 and 2.5 Å, and to H within 2.45, 2.2 and 2.25, and H to O within 1.3.", "film's_making": "The film is modelled by 8 cubic, periodic and stoichiometric cells of 168 atoms, with no surface and no hydrogen of their own. A learned potential cooled each from a melt, at 10 K/ps from 1,900 to 700 K, in a swollen box that it then released, which left it less dense, with wider voids. r²SCAN relaxed the cells to zero pressure, though a cube keeps a shear stress of about 1 GPa, and aged them: it put a vacancy (neutral, and +2) or a proton at each O, or a hydride beside each metal atom, relaxed, undid that and relaxed again, and kept any form that was over 0.04 eV lower with no O–O or metal–metal bond. A wider search can still find lower ones. A sputtered or ALD film isn't made so, and its structure may differ.", "known_errors": "Against PySCF's r²SCAN with all electrons in 11 small molecules, the gradients at In, Ga and Zn were on average 10 to 12% too small with the usual potentials, and 2 to 4% with semicore ones, which free the next s and p shells. With either they were about 4% too small at O, and 3% too large at H. In four cells of amorphous InGaZnO₄, semicore potentials raised In's by 10%, Ga's by 9% and Zn's by 4%. No value here is corrected for that. In five defects' cells with the usual potentials, a cutoff of 600 eV or four k-points moved an element's in r²SCAN by under 1% on average. No larger cell was tried, and no second code has repeated a film.", "lab_check": "Against seven measured couplings of Zn, Ga and O in crystalline oxides and hydroxides, r²SCAN's median miss was 20%, which misses our bar of 15%, LAK's 20% and HSE06's 18%. r²SCAN's were 20 to 26% too small at three Ga, 43% at the one Zn, and up to 17% too large at three O. With semicore potentials, which we tried afterwards, its median miss was 18%. We found none at In or H, or in a film.", "series": "Quadrupole couplings: oxygen vacancies in amorphous InGaZnO₄ of low density (5.24 g/cm³)", "cell": {"name": "cell 1, site 110", "atoms_with_no_defect": "In24 Ga24 Zn24 O96", "side_Å": 13.43, "film's_density_g/cm³": 5.24}, "charge": "+2", "metals_about_the_vacant_site_in_the_perfect_film": "InGaZn", "atoms_within_4_Å_of_the_defect_or_described_below,_by_their_numbers_in_this_cell,_xyz_in_Å": "the vacant site: 0.00 0.00 0.00; O 126: 1.80 0.62 0.67; Zn 63: -1.27 -1.24 -1.31; In 14: 0.25 2.04 0.79; O 120: -1.26 1.98 -0.59; Ga 29: 1.94 -0.81 1.91; O 143: -2.84 -0.76 -0.41; O 142: 0.14 -2.41 -1.75; O 138: 0.42 -1.48 2.62; Zn 71: -2.80 1.20 0.26; O 107: 0.07 1.41 2.76; O 149: 2.28 -2.11 0.49; O 72: -2.67 0.67 2.07; In 16: -1.17 -0.33 3.33; O 147: -1.63 -0.66 -3.10; Ga 34: 1.73 -2.98 -1.02; In 2: 3.44 1.49 -0.32; O 100: 1.18 3.74 0.21", "about_this_form": ["The film doesn't go back once this defect is undone, so its changes include a lasting rearrangement."], "nuclei": [{"nucleus": "¹⁷O of atom 142", "is": "the most changed O within 4 Å", "neighbours_(and_how_many_O_each_metal_has)": "Ga at 1.84 Å (4 O), Zn at 1.88 Å (3 O), In at 2.15 Å (5 O)", "from_the_defect_Å": 2.98, "in_the_perfect_film": "Ga at 1.83 Å (4 O), Zn at 2.03 Å (4 O), In at 2.10 Å (5 O)", "moved_from_there_Å": 0.17, "in_the_perfect_film_in_r²SCAN": {"C_Q_MHz": 5.52, "η": 0.37}, "C_Q_MHz": {"r²SCAN": 5.87, "LAK": 5.37, "HSE06": 6.05}, "η": {"r²SCAN": 0.31, "LAK": 0.28, "HSE06": 0.33}}, {"nucleus": "⁶⁷Zn of atom 63", "is": "the most changed metal within 4 Å", "neighbours": "O at 1.87, 1.88 and 1.92 Å; nearest metal In at 3.02 Å", "from_the_defect_Å": 2.2, "in_the_perfect_film": "O at 1.90, 1.92, 2.03 and 2.05 Å; nearest metal In at 3.13 Å", "moved_from_there_Å": 0.36, "in_the_perfect_film_in_r²SCAN": {"C_Q_MHz": 25.3, "η": 0.68}, "C_Q_MHz": {"r²SCAN": 47.3, "LAK": 47.8, "HSE06": 48.4}, "η": {"r²SCAN": 0.47, "LAK": 0.44, "HSE06": 0.52}}], "other_atoms_within_4_Å": {"columns": "the atom (and its neighbours), its distance from the defect in Å, C_Q in MHz in the perfect film in r²SCAN, the same here in r²SCAN, LAK and HSE06, and η here in r²SCAN", "rows": ["O 126 (In2Ga) 2.02 -2.93 5.92 5.48 6.14 0.35", "In 14 (4 O) 2.21 272 257 252 274 0.81", "O 120 (In2Zn) 2.42 -5.28 -5.23 -4.82 -5.55 0.69", "Ga 29 (5 O, was 4 O) 2.84 14.0 -20.6 -20.7 -21.3 0.34", "O 143 (InZn3) 2.97 2.63 3.09 2.88 3.22 0.65", "O 138 (InGaZn) 3.04 4.75 5.15 4.82 5.27 0.58", "Zn 71 (4 O) 3.06 30.6 -23.5 -23.8 -24.7 0.95", "O 107 (In2Ga) 3.10 5.34 5.30 4.94 5.52 0.24", "O 149 (InGa2) 3.15 5.13 6.53 6.20 6.73 0.74", "O 72 (In3Zn) 3.44 3.68 3.83 3.64 3.94 0.47", "In 16 (6 O) 3.54 186 151 149 160 0.88", "O 147 (In2Zn2) 3.56 -3.23 -3.21 -2.87 -3.40 0.72", "Ga 34 (4 O) 3.60 -10.8 11.2 11.2 11.7 0.41", "In 2 (4 O, was 5 O) 3.76 227 157 153 166 0.92", "O 100 (InZn3, was In2Zn2) 3.93 -3.23 -3.18 -2.93 -3.43 0.39"]}, "run_times": ["r²SCAN ground state, with core levels and field gradients, in VASP, 2 runs (167 to 168 atoms): 821 to 1,159 s each on 16 vCPUs (AMD EPYC, Intel Xeon).", "LAK ground state, with core levels and field gradients, in VASP (167 atoms): 779 s on 16 vCPUs (Intel Xeon).", "HSE06 ground state, with core levels and field gradients, in VASP (167 atoms): 2,753 s on 16 vCPUs (Intel Xeon)."]}